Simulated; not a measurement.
{"formula": "Rb2Sc2PaTe6", "space_group": "C2/m", "property": "Bader charges", "method": {"name": "r²SCAN+rVV10, with Bader's analysis of the density", "program": "our DFT code", "known_error": "In our tests on over 100 crystals, our DFT code's and VASP's mean charges of an element differed by 0.01 e in the median, and by about 0.3 e at most, in perchlorates, where our DFT code's match a calculation with all the electrons."}, "notes": ["A Bader charge is not an oxidation state: in a salt it's usually smaller, and in an alloy it also counts how the atoms share the space.", "Our own script averages the atoms' charges, and gives any maximum of the density on a bond between two like atoms of a non-metal or metalloid to those atoms.", "The values leave out spin–orbit coupling.", "The remaining notes are on the crystal's structure and ground state.", "Few compounds of Pa have been made, so a missing competing phase is likelier than usual.", "A partly filled 5f shell has several states in r²SCAN, and a calculation can end in one that is up to 0.1 eV per atom above the lowest, with another gap and another ranking of the magnetic orders.", "With moments on an open 5f shell, the gap in r²SCAN+rVV10 was typically one to two thirds of HSE06's in our tests, both without spin–orbit coupling, which may narrow them.", "With spin–orbit coupling a gap in r²SCAN+rVV10 is usually too narrow, so it needn't be nearer the real one than the gap without.", "r²SCAN+rVV10 can choose the wrong magnetic order, or give one to a crystal that really has none."], "caution": "The crystal's structure or ground state is in some doubt; see the notes after the results.", "values": {"mean_charges_e": {"Rb": 0.79, "Sc": 1.71, "Pa": 1.92, "Te": -1.16}, "mean_basin_volumes_Å3": {"Rb": 30.4, "Sc": 12.0, "Pa": 23.1, "Te": 48.1}}, "structure": {"cell": {"a": 7.421, "b": 12.916, "c": 8.947, "beta": 105.58}, "sites": [["Rb", "4g", 0, 0.1621, 0], ["Sc", "4h", 0, 0.3325, 0.5], ["Pa", "2c", 0, 0, 0.5], ["Te", "4i", 0.2863, 0, 0.3049], ["Te", "8j", 0.2373, 0.172, 0.6953]], "relaxed_in": "r²SCAN+rVV10", "starting_structure": "a calculated one from the Alexandria database"}, "ground_state": {"method": "r²SCAN+rVV10", "program": "our DFT code", "energy_above_hull_meV_per_atom": 3, "magnetic_order": "ferromagnetic", "kind_of_order_is_decided_in_this_method": false}, "notes_on_the_results": {"notes": ["The basins leave out 4% of the cell, where the density is under 0.001 electrons per bohr³.", "The remaining notes are on the crystal's structure and ground state.", "The ground state's moments on protactinium are the spins alone, without the orbital moments that spin–orbit coupling brings. The real moments on protactinium, and their order, may be quite different, or they may vanish.", "The magnetic order is undecided, since the lowest states are too close to rank with confidence."]}, "run_times": {"this_property": ["Our DFT code, r²SCAN+rVV10 single point with Bader charges (11 atoms, 100 k-points, spin-polarised): 65 s on 16 vCPUs (Intel Xeon)."]}}